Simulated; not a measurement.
{"formula": "SrLa6In5", "space_group": "Immm", "property": "plasma frequency and Fermi velocity", "method": {"name": "r²SCAN", "program": "The DFT code and BoltzTraP2 26.3.1", "known_error": "In our tests on 28 metals, its plasma frequencies missed the measured ones by 13% in the median and were mostly too high, most of all in the magnets Fe and FeSn, at 1.7 and 2.6 times the measured."}, "notes": ["BoltzTraP2 interpolated the bands from 1734 irreducible k-points. The sums over the Fermi surface are at 300 K, without spin–orbit coupling. The plasma frequency is Drude's, unscreened. All electrons are taken to have one mean free path λ, which isn't calculated. Correlations that make electrons heavier are left out.", "These are the figures of the magnetic order that is given, and can change much with that order."], "caution": "The crystal's structure or ground state is in some doubt; see the notes after the results.", "structure": {"cell": {"a": 5.86, "b": 7.475, "c": 17.729}, "sites": [["Sr", "2a", 0, 0, 0], ["La", "4h", 0, 0.2119, 0.5], ["La", "8l", 0, 0.2596, 0.1798], ["In", "2d", 0.5, 0, 0.5], ["In", "4i", 0, 0, 0.3312], ["In", "4j", 0.5, 0, 0.1445]], "relaxed_in": "r²SCAN", "starting_structure": "a calculated one from the Alexandria database"}, "values": {"plasma_frequency_eV": 2.0, "rms_fermi_velocity_1e5_m_per_s": 2.45, "resistivity_times_mean_free_path_1e-16_ohm_m2": 33.4, "lowest_plasma_frequency_eV": 1.81, "highest_plasma_frequency_eV": 2.1, "resistivity_times_mean_free_path_along_best_axis_1e-16_ohm_m2": 29.9, "resistivity_times_mean_free_path_along_worst_axis_1e-16_ohm_m2": 35.8, "spin_polarisation_of_current_percent": -2}, "ground_state": {"method": "r²SCAN", "program": "dft", "energy_above_hull_meV_per_atom": 72, "magnetic_order": "ferromagnetic", "kind_of_order_is_decided_in_this_method": false}, "notes_on_the_results": {"notes": ["The plasma frequency is 2.10 eV along c, 2.06 along b and 1.81 along a, with a root mean square of 2.00.", "The resistivity times λ is 29.9 × 10⁻¹⁶ Ω m² along c, 35.0 along b and 35.8 along a, with a harmonic mean of 33.4.", "The mean plasma frequency is 1.40 eV for the majority spin and 1.42 eV for the minority spin, which add in squares. In these sums the two spins have 0.49 and 0.33 states per eV and atom, with root-mean-square velocities of 2.22 and 2.75 × 10⁵ m/s. With one relaxation time, the current's spin polarisation is 2%, in favour of the minority spin.", "The remaining notes are on the crystal's structure and ground state.", "The magnetic order is undecided, since the lowest states are too close to rank with confidence. DFT often gives a metal weak moments that the real one lacks, so this one's may not be real."]}, "run_times": {"this_property": ["r²SCAN single point with band energies, 10 runs (12 atoms, 240 k-points, spin-polarised): from 38 s (bands at 40 k-points) to 2.5 min (bands at 867 k-points) on 16 vCPUs (AMD EPYC), summing to 17 min.", "BoltzTraP2, band interpolation and Boltzmann transport, 5 runs (12 atoms): from 4 s (17 bands, 40 irreducible k-points) to 19 s (18 bands, 1,734 irreducible k-points) on 4 vCPUs (AMD EPYC), summing to 36 s.", "Together these used 4.4 vCPU-hours."]}}